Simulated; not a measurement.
{"formula": "LiTlNbCl6", "space_group": "P-31c", "property": "a calculation that gave no result", "of": {"calculation": "magnetocrystalline anisotropy", "settings": {"functional": "r2SCAN", "self-consistent": false}}, "method": {"name": "magnetocrystalline anisotropy, for the crystal as relaxed in r²SCAN+rVV10", "program": "dft"}, "notes": ["The remaining notes are on the crystal's structure and ground state.", "Without a U, the gap in r²SCAN+rVV10 of a compound with moments on an open d shell can be several times too narrow.", "r²SCAN+rVV10 can choose the wrong magnetic order, or give one to a crystal that really has none."], "caution": "The crystal's structure or ground state is in some doubt; see the notes after the results.", "structure": {"cell": {"a": 6.508, "c": 13.27}, "sites": [["Li", "2c", "1/3", "2/3", 0.25], ["Tl", "2b", 0, 0, 0], ["Nb", "2d", "2/3", "1/3", 0.25], ["Cl", "12i", 0.0113, 0.3848, 0.6443]], "relaxed_in": "r²SCAN+rVV10", "starting_structure": "a calculated one from the Alexandria database"}, "ground_state": {"method": "r²SCAN+rVV10", "program": "dft", "energy_above_hull_meV_per_atom": 51, "magnetic_order": "ferromagnetic", "kind_of_order_is_decided_in_this_method": false}, "notes_on_the_results": {"notes": ["The anisotropy is not settled, since the spins' response to spin–orbit coupling could not be solved in second variation. Self-consistent runs, which don't need that response, weren't made.", "The remaining notes are on the crystal's structure and ground state.", "The magnetic order is undecided, since the lowest states are too close to rank with confidence.", "The gap depends on the order: in r²SCAN+rVV10 and on the same k-points, another state, with opposed spins and no net moment, has a gap that is 0.10 eV wider."]}, "run_times": {"this_calculation": ["r²SCAN single point with force-theorem magnetic anisotropy, stopped by an error (18 atoms, 32 k-points, spin-polarised): 39 s on 16 vCPUs (Intel Xeon).", "r²SCAN single point (18 atoms, 32 k-points, spin-polarised): 57 s on 4 vCPUs (Intel Xeon).", "pymatgen, Ewald sums of magnetic dipoles: 1 s on 4 vCPUs (Intel Xeon).", "Together these used 14 vCPU-minutes."]}}